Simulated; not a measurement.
{"formula": "LaCoAl3", "space_group": "Pnma", "property": "magnetic moments under pressure", "method": {"name": "r²SCAN, from cells of slightly less and more volume with the shape and atoms relaxed, at 0 K", "program": "dft", "known_error": "In our tests of r²SCAN on three strongly magnetic metals, the net moment's fall with pressure was within 12% of the measured one in two of them, but three times too small in YFe₂, and in 29 crystals whose d ln m/d ln V was 1 or more, another meta-GGA found no magnetic order in half, and typically differed by a factor of two in the rest."}, "notes": ["The remaining notes are on the crystal's structure and ground state.", "r²SCAN puts the magnetic metals Cr, Fe and Co too low in energy beside many of their compounds, so one that has been made can seem unstable, most of all where that element is among its competing phases.", "r²SCAN can give a metal moments that are too large, or that the real one lacks, and can choose the wrong order."], "structure": {"cell": {"a": 8.24, "b": 4.1, "c": 10.99}, "sites": [["La", "4c", 0.1797, 0.25, 0.0064], ["Co", "4c", 0.116, 0.25, 0.3584], ["Al", "4c", 0.0489, 0.25, 0.58], ["Al", "4c", 0.3553, 0.25, 0.7297], ["Al", "4c", 0.3841, 0.25, 0.2674]], "relaxed_in": "r²SCAN", "starting_structure": "a calculated one from the Alexandria database"}, "values": {"log_moment_slope_with_log_volume": 7.71, "hydrostatic_bulk_modulus_GPa": 68.6}, "ground_state": {"method": "r²SCAN", "program": "dft", "energy_above_hull_meV_per_atom": 81, "magnetic_order": "antiferromagnetic"}, "notes_on_the_results": {"notes": ["With 2% less and more volume (steps of 0.02 in ln V), and the shape and atoms relaxed, in the same magnetic order, the pressure changes by +1.35 and −1.39 GPa, which is a bulk modulus of 68.6 GPa. Each 1% of volume changes a by 0.49%, b by 0.32% and c by 0.20%.", "The integral of the spin density's size, which is 0.24 μB per atom, changes by −18.14% when squeezed and by +12.70% when stretched, so d ln m/d ln V is 7.71."]}, "run_times": {"this_property": ["r²SCAN relaxation in a fixed cell, 9 runs (40 atoms, 126 k-points, spin-polarised): from 1.8 min (2 steps) to 5.8 min (4 steps) on 16 vCPUs, summing to 31 min."]}}